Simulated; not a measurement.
{"formula": "BaAg2Sn2", "space_group": "I4/mmm", "property": "dilute substitutional solute", "of": {"solute": "Si"}, "method": {"name": "r²SCAN supercell, relaxed in a fixed cell and corrected for its strain", "program": "dft", "known_error": "In pure non-magnetic metals, plain r²SCAN missed 22 measured heats of solution by 0.13 eV on average and up to 0.5, 32 changes of volume by 0.6 Å³ and up to 3.8, with transition metals' the worst, and 18 bindings with a vacancy by 0.07 eV and up to 0.2, and all three heats at saturation were 0.3 to 0.7 eV too high; no compound was checked."}, "notes": ["One atom of Si took the place of one of Sn or Ag or Ba in a supercell of 50 atoms that repeats every 10.8 Å, and the atoms were relaxed in the fixed cell. Each of three unlike sites was calculated.", "The values leave out spin–orbit coupling."], "caution": "Some of these results are doubtful; see the notes after them.", "structure": {"cell": {"a": 4.85, "c": 11.504}, "sites": [["Ba", "2a", 0, 0, 0], ["Ag", "4d", 0, 0.5, 0.25], ["Sn", "4e", 0, 0, 0.3746]], "relaxed_in": "r²SCAN", "starting_structure": "a measured one from the Crystallography Open Database"}, "values": {"replaces": "Sn", "heat_of_solution_from_its_element_eV": 0.09, "chemical_potential_of_the_replaced_atom_for_that_heat_from_its_element_eV": -0.35, "heat_of_solution_at_saturation_eV": 0.13, "change_of_volume_Å3_per_solute_atom": -13.8}, "ground_state": {"method": "r²SCAN", "program": "dft", "energy_above_hull_meV_per_atom": 0, "magnetic_order": "none"}, "notes_on_the_results": {"notes": ["Its heat of solution on Sn is 0.09 eV, counted from Si (space group Fd-3m). That is for the growth of the host that favours the solute most, with a chemical potential, counted from the element at 0 K, of −0.35 eV for Sn, in equilibrium with elemental Ag and solid Ba₂AgSn₃ (structure by analogy). The heat would be 0.62 eV on Ag and 2.81 eV on Ba, in the growth that favours each. So those differences needn't be site preferences. The Si prefers the site of Sn to that of Ag by 0.57 eV where the host is grown poorest in Sn, and the site of Sn to that of Ag by 0.28 eV where it is poorest in Ag or Ba. At saturation the heat on Sn is 0.13 eV, with chemical potentials, counted from the elements at 0 K, of 0.00 eV for Si and −0.30 eV for Sn, in equilibrium with elemental Ag, elemental Si and solid Ba₂AgSi₃ from the Materials Project. The higher the heat at saturation, the less dissolves.", "With the Si on Sn, relaxing moves the nearest atoms: 4 Ag by 0.29 Å inwards; 1 Sn by 0.11 Å inwards. The Si ends 0.13 Å off the site, and as nearest neighbours has 4 Ag at 2.60 Å and 1 Sn at 2.64 Å. By the cell's stress and the host's bulk modulus, each atom of Si would shrink the crystal by 13.8 Å³, or 51% of a mean atom's volume. For the fixed cell's strain, 0.02 eV has been taken off its energy there. This state has no moments, and no run started with one on the solute.", "On Ag the Si would change the volume by −1.0 Å³, and has 4 Sn at 2.74 Å. On Ba it would change the volume by −6.3 Å³, ends 1.34 Å off the site, and has 2 Ag at 2.72 to 2.76 Å and 3 Sn at 2.78 to 3.03 Å.", "No site between the atoms was calculated. Each cell was relaxed again after the Si had been pushed 0.3 Å off its place, so that no symmetry could hold it. That lowered the cell's energy by 0.77 eV for the lone Si on Ba, and the results above are for that form. A lower form may still have been missed. Zero-point motion and the entropy of vibrations are left out.", "The remaining notes are on the crystal's structure and ground state.", "Learned potentials relaxed some other structures of this formula and put them higher, and DFT didn't calculate them, so one may still be lower."]}, "run_times": {"this_property": ["Choice of a supercell: 2 s on 16 vCPUs (AMD EPYC).", "r²SCAN single point, 14 runs: from 26 s (5 atoms, 1,200 k-points) to 6.1 min (50 atoms, 120 k-points) on 16 vCPUs, summing to 40 min.", "r²SCAN relaxation in a fixed cell, 10 runs (50 atoms, 12 k-points): from 32 s (4 steps) to 89 s (9 steps) on 16 vCPUs (AMD EPYC), summing to 10 min.", "Together these used 13 vCPU-hours.", "Its runs, timed or not, include those on the perfect crystal, but not any shared ones behind its elements' energies and its competing phases."]}}